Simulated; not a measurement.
{"formula": "InB5O8(OH)2", "space_group": "C2", "property": "Raman spectrum", "method": {"name": "harmonic modes at Γ, from force constants, Born charges and Raman tensors by perturbation theory in r²SCAN, with Placzek's formula for a powder's areas at 532 nm and 300 K, off resonance", "program": "The DFT code, with our own scripts for the modes, their symmetries and their areas", "known_error": "In our tests on 40 insulators, half of 110 measured Raman lines were met within 1.4%, and nine in ten within 7%; the line of largest area was the one that is measured strongest in 8 of 10 crystals (whose spectra we took from memory), and no efficiency was set against a measured one."}, "notes": ["Strongest means of largest area. Widths aren't calculated, and a narrow line may stand taller.", "Only a few kinds of bond are examined in naming a mode's motion, so it may also stretch others.", "Stability away from Γ wasn't calculated.", "The remaining notes are on the crystal's structure and ground state.", "The gap in r²SCAN is typically 20 to 30% too narrow, by our tests."], "caution": "Some of these results are doubtful; see the notes after them.", "structure": {"cell": {"a": 4.377, "b": 7.856, "c": 8.594, "beta": 104}, "sites": [["In", "2a", 0, 0.0009, 0], ["H", "4c", 0.2197, 0.4819, 0.4248], ["B", "2b", 0, 0.7451, 0.5], ["B", "4c", 0.0966, 0.6725, 0.2246], ["B", "4c", 0.1129, 0.343, 0.22], ["O", "4c", 0.1403, 0.646, 0.3953], ["O", "4c", 0.1831, 0.5116, 0.1558], ["O", "4c", 0.2289, 0.3207, 0.819], ["O", "4c", 0.2395, 0.7075, 0.8501], ["O", "4c", 0.2466, 0.8525, 0.6037]], "relaxed_in": "r²SCAN", "starting_structure": "a calculated one from the Materials Cloud three-dimensional crystals database, as copied in the data set Massive Atomic Diversity"}, "values": {"lines_allowed_by_symmetry": 51, "strongest_line_cm-1": 483, "strongest_line_percent_of_area": 11, "strongest_line_efficiency_1e-9_per_cm_per_sr": 10, "total_efficiency_1e-9_per_cm_per_sr": 88, "lines": [{"frequency_cm-1": 167, "symmetry": "A", "area_percent_of_strongest": 9, "kinetic_energy_and_motion": "In 64%, O 28%"}, {"frequency_cm-1": 169, "symmetry": "B", "area_percent_of_strongest": 14, "kinetic_energy_and_motion": "O 65%, In 17%, B 16%"}, {"frequency_cm-1": 182, "symmetry": "B", "area_percent_of_strongest": 10, "kinetic_energy_and_motion": "O 46%, In 41%"}, {"frequency_cm-1": 193, "symmetry": "A", "area_percent_of_strongest": 29, "kinetic_energy_and_motion": "O 76%, B 23%"}, {"frequency_cm-1": 209, "symmetry": "B", "area_percent_of_strongest": 4, "kinetic_energy_and_motion": "O 85%; shifts OH groups"}, {"frequency_cm-1": 250, "symmetry": "B", "area_percent_of_strongest": 2, "kinetic_energy_and_motion": "In 53%, O 42%"}, {"frequency_cm-1": 264, "symmetry": "A", "area_percent_of_strongest": 4, "kinetic_energy_and_motion": "O 93%"}, {"frequency_cm-1": 266, "symmetry": "B", "area_percent_of_strongest": 2, "kinetic_energy_and_motion": "O 86%"}, {"frequency_cm-1": 311, "symmetry": "A", "area_percent_of_strongest": 57, "kinetic_energy_and_motion": "O 93%"}, {"frequency_cm-1": 330, "symmetry": "A", "area_percent_of_strongest": 49, "kinetic_energy_and_motion": "O 87%"}, {"frequency_cm-1": 379, "symmetry": "B", "area_percent_of_strongest": 17, "kinetic_energy_and_motion": "O 83%"}, {"frequency_cm-1": 401, "symmetry": "A", "area_percent_of_strongest": 13, "kinetic_energy_and_motion": "O 78%, B 17%"}, {"frequency_cm-1": 445, "symmetry": "B", "area_percent_of_strongest": 3, "kinetic_energy_and_motion": "O 91%"}, {"frequency_cm-1": 483, "symmetry": "A", "area_percent_of_strongest": 100, "kinetic_energy_and_motion": "O 96%"}, {"frequency_cm-1": 487, "symmetry": "B", "area_percent_of_strongest": 5, "kinetic_energy_and_motion": "O 80%, B 16%"}, {"frequency_cm-1": 508, "symmetry": "A", "area_percent_of_strongest": 3, "kinetic_energy_and_motion": "O 86%"}, {"frequency_cm-1": 512, "symmetry": "B", "area_percent_of_strongest": 3, "kinetic_energy_and_motion": "O 84%, B 15%"}, {"frequency_cm-1": 537, "symmetry": "A", "area_percent_of_strongest": 5, "kinetic_energy_and_motion": "O 88%"}, {"frequency_cm-1": 593, "symmetry": "B", "area_percent_of_strongest": 2, "kinetic_energy_and_motion": "O 62%, B 38%"}, {"frequency_cm-1": 597, "symmetry": "A", "area_percent_of_strongest": 22, "kinetic_energy_and_motion": "O 49%, B 46%"}, {"frequency_cm-1": 630, "symmetry": "B", "area_percent_of_strongest": 18, "kinetic_energy_and_motion": "O 67%, B 22%"}, {"frequency_cm-1": 692, "symmetry": "A", "area_percent_of_strongest": 47, "kinetic_energy_and_motion": "O 74%, B 16%"}, {"frequency_cm-1": 701, "symmetry": "B", "area_percent_of_strongest": 7, "kinetic_energy_and_motion": "O 78%, B 20%"}, {"frequency_cm-1": 746, "symmetry": "A", "area_percent_of_strongest": 2, "kinetic_energy_and_motion": "O 89%"}, {"frequency_cm-1": 753, "symmetry": "B", "area_percent_of_strongest": "<1", "kinetic_energy_and_motion": "O 90%"}, {"frequency_cm-1": 766, "symmetry": "B", "area_percent_of_strongest": 8, "kinetic_energy_and_motion": "O 64%, B 33%"}, {"frequency_cm-1": 778, "symmetry": "A", "area_percent_of_strongest": 33, "kinetic_energy_and_motion": "O 73%, B 21%"}, {"frequency_cm-1": 806, "symmetry": "A", "area_percent_of_strongest": 13, "kinetic_energy_and_motion": "O 63%, B 33%; stretches B–O"}, {"frequency_cm-1": 829, "symmetry": "B", "area_percent_of_strongest": 1, "kinetic_energy_and_motion": "B 55%, O 43%; stretches B–O"}, {"frequency_cm-1": 864, "symmetry": "A", "area_percent_of_strongest": 2, "kinetic_energy_and_motion": "B 50%, O 49%; stretches B–O"}, {"frequency_cm-1": 866, "symmetry": "B", "area_percent_of_strongest": 2, "kinetic_energy_and_motion": "B 53%, O 46%; stretches B–O"}, {"frequency_cm-1": 878, "symmetry": "B", "area_percent_of_strongest": 3, "kinetic_energy_and_motion": "B 60%, O 40%; stretches B–O"}, {"frequency_cm-1": 879, "symmetry": "A", "area_percent_of_strongest": 5, "kinetic_energy_and_motion": "B 68%, O 32%; stretches B–O"}, {"frequency_cm-1": 908, "symmetry": "B", "area_percent_of_strongest": 2, "kinetic_energy_and_motion": "O 66%, B 33%; stretches B–O"}, {"frequency_cm-1": 918, "symmetry": "A", "area_percent_of_strongest": 8, "kinetic_energy_and_motion": "O 64%, B 35%; stretches B–O"}, {"frequency_cm-1": 926, "symmetry": "B", "area_percent_of_strongest": 4, "kinetic_energy_and_motion": "B 58%, O 25%, H 17%; stretches B–O"}, {"frequency_cm-1": 941, "symmetry": "A", "area_percent_of_strongest": 5, "kinetic_energy_and_motion": "B 50%, O 40%; stretches B–O"}, {"frequency_cm-1": 942, "symmetry": "A", "area_percent_of_strongest": 38, "kinetic_energy_and_motion": "B 51%, O 48%; stretches B–O"}, {"frequency_cm-1": 980, "symmetry": "B", "area_percent_of_strongest": 10, "kinetic_energy_and_motion": "O 51%, B 44%; stretches B–O"}, {"frequency_cm-1": 985, "symmetry": "A", "area_percent_of_strongest": 6, "kinetic_energy_and_motion": "B 53%, O 46%; stretches B–O"}, {"frequency_cm-1": 1010, "symmetry": "B", "area_percent_of_strongest": 4, "kinetic_energy_and_motion": "B 63%, O 20%, H 17%; stretches B–O"}, {"frequency_cm-1": 1043, "symmetry": "B", "area_percent_of_strongest": 8, "kinetic_energy_and_motion": "H 43%, B 40%, O 16%"}, {"frequency_cm-1": 1052, "symmetry": "B", "area_percent_of_strongest": 4, "kinetic_energy_and_motion": "B 58%, O 33%; stretches B–O"}, {"frequency_cm-1": 1056, "symmetry": "A", "area_percent_of_strongest": 9, "kinetic_energy_and_motion": "B 60%, O 35%; stretches B–O"}, {"frequency_cm-1": 1110, "symmetry": "B", "area_percent_of_strongest": 3, "kinetic_energy_and_motion": "B 65%, O 19%, H 16%; stretches B–O"}, {"frequency_cm-1": 1141, "symmetry": "A", "area_percent_of_strongest": 20, "kinetic_energy_and_motion": "H 77%; turns OH groups"}, {"frequency_cm-1": 1233, "symmetry": "A", "area_percent_of_strongest": 67, "kinetic_energy_and_motion": "B 65%, O 33%; stretches B–O"}, {"frequency_cm-1": 1475, "symmetry": "B", "area_percent_of_strongest": 11, "kinetic_energy_and_motion": "H 65%, B 21%; turns OH groups"}, {"frequency_cm-1": 1478, "symmetry": "A", "area_percent_of_strongest": 22, "kinetic_energy_and_motion": "H 75%; turns OH groups"}, {"frequency_cm-1": 2077, "symmetry": "B", "area_percent_of_strongest": 72, "kinetic_energy_and_motion": "H 91%; stretches O–H"}, {"frequency_cm-1": 2085, "symmetry": "A", "area_percent_of_strongest": 93, "kinetic_energy_and_motion": "H 91%; stretches O–H"}], "optical_modes_by_where_symmetry_allows_them": {"Raman and infrared": "25A + 26B"}, "mean_electronic_permittivity": 2.97}, "ground_state": {"method": "r²SCAN", "program": "dft", "energy_above_hull_meV_per_atom": 0, "magnetic_order": "none"}, "notes_on_the_results": {"notes": ["The line at 2085 cm⁻¹ is 93% as strong as the strongest, so a small error could make them change places.", "In the vibration at 483 cm⁻¹, with the largest move of an atom taken as 0.1 Å, the first-order changes of length include +0.02 Å for O–H (1.06 Å long), −0.03 to +0.01 Å for B–O (1.44 to 1.50 Å long, and changing most at 1.49) and +0.05 to +0.07 Å for In–O (2.15 to 2.22 Å long, and changing most at 2.21).", "For the three strongest lines, the sites with at least 15% of the kinetic energy are: O2 (34%) and O4 (26%) in the A line at 483 cm⁻¹; H (91%) in the A line at 2085 cm⁻¹; H (91%) in the B line at 2077 cm⁻¹. An element's sites are numbered in the structure's order.", "Polar modes are given at their transverse frequencies, with only the Raman area that is scattered within about 15 cm⁻¹ of those. Their longitudinal and oblique waves scatter at other frequencies, up to 2245 cm⁻¹, and are left out of the lines, the total and the shares."]}, "run_times": {"this_property": ["r²SCAN DFPT Γ-point phonons, permittivity and Born charges with their ground state (18 atoms, 75 k-points, further k-points of its own for the field's response): 39 s on 16 vCPUs (AMD EPYC).", "r²SCAN DFPT Raman tensors and χ⁽²⁾ with their ground state (18 atoms, 32 k-points, further k-points of its own for the field's response): 43 s on 16 vCPUs (AMD EPYC).", "Together these used 22 vCPU-minutes."]}}